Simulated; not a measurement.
{"formula": "La4AuAl12", "space_group": "Im-3m", "property": "relaxed structure and formation energy", "method": {"name": "r²SCAN", "program": "dft", "known_error": "On alloys and other crystals with few anions or none in our tests, it missed measured formation enthalpies by 0.05 eV per atom and volumes by 1.5% on average. Its competing phases and elements may have used any of our builds. Put on one zero, their energies agreed within 0.13 meV per atom in nine of ten, but about one magnetic run in fifty ended in another state."}, "notes": ["A learned potential took the relaxation's first steps, and DFT finished it. No distortion of lower symmetry was looked for, except any that an order of spins or orbitals brings, so the crystal may be unstable against one.", "The values with spin–orbit coupling rest on a further run, with no atom moved. All the others leave it out.", "The hull is built from a list of measured and predicted phases of these elements, in the same method. Most of those were relaxed by a learned potential and then loosely by DFT, which in a few left the potential's cell as it was.", "In our tests the cohesive energies of 22 transition metals missed by 0.4 eV per atom on average, and a compound carries its elements' errors in proportion.", "The states at the Fermi level are averaged over about 0.1 eV.", "A label such as Al1 counts that element's sites, in the structure's order.", "The formation energy is relative to double hcp La, fcc Au and fcc Al.", "Our list of phases has no other structure of this formula, so none was compared."], "values": {"formation_energy_eV_per_atom": -0.459, "energy_above_hull_meV_per_atom": 93, "cohesive_energy_eV_per_atom": 4.12, "band_gap_eV": 0.0, "states_at_fermi_level_per_eV_per_atom": 0.39, "unenhanced_sommerfeld_coefficient_mJ_per_K2_per_mol_of_atoms": 0.93, "density_g_per_cm3": 4.97, "volume_Å3_per_atom": 21.17, "magnetic_order": "none", "formation_energy_with_spin_orbit_eV_per_atom": -0.463, "band_gap_with_spin_orbit_eV": 0.0, "states_at_fermi_level_with_spin_orbit_per_eV_per_atom": 0.39, "dimensions_of_bonding": 3, "is_polar": false, "nearest_neighbours_Å": {"Au–Al": 2.73, "Al–Al": 2.85, "La–Al": 3.17}, "neighbours": {"La": "12 Al (6 at 3.17 and 6 at 3.21 Å) [distorted cuboctahedron]", "Au": "6 Al at 2.73 Å [octahedron]", "Al1": "8 Al (4 at 2.85 and 4 at 3.17 Å) and 4 La at 3.17 Å [cuboctahedron]", "Al2": "1 Au at 2.73 Å, 4 Al at 2.85 Å and 4 La at 3.21 Å"}, "shortest_distances_of_other_pairs_Å": {"La–Au": 3.88}, "lowest_mixture_of_other_formulas": [{"formula": "LaAl3", "space_group": "P6_3/mmc", "share_of_atoms": 0.706, "formation_energy_eV_per_atom": -0.481, "structure_is_from": "the Materials Project"}, {"formula": "LaAuAl3", "space_group": "I4mm", "share_of_atoms": 0.294, "formation_energy_eV_per_atom": -0.721, "structure_is_from": "the Materials Project"}], "energy_above_that_mixture_meV_per_atom": 93}, "structure": {"cell": {"a": 8.962}, "sites": [["La", "8c", 0.25, 0.25, 0.25], ["Au", "2a", 0, 0, 0], ["Al", "12d", 0.25, 0, 0.5], ["Al", "12e", 0.3043, 0, 0]], "relaxed_in": "r²SCAN", "before_relaxation": {"source": "a guess, made by putting other elements into a known structure and scaling its cell", "space_group": "Im-3m", "cell": {"a": 8.94}, "sites": [["La", "8c", 0.25, 0.25, 0.25], ["Au", "2a", 0, 0, 0], ["Al", "12d", 0.25, 0, 0.5], ["Al", "12e", 0.2912, 0, 0]]}}, "notes_on_the_results": {"notes": ["No lower state came from starting with parallel or opposed spins."]}, "run_times": {"relaxation_and_ground_state": ["The learned potential PET-MAD, first guess at the structure, which DFT may not use (17 atoms): 12 s on 4 vCPUs (AMD EPYC).", "r²SCAN single point, 6 runs (17 atoms): from 8 s (108 k-points, light settings) to 17 s (3×3×3 k-mesh, spin-polarised) on 4 vCPUs (AMD EPYC), summing to 76 s.", "r²SCAN single point, 3 runs (spin-polarised, light settings): from 9 s (17 atoms, 5×5×5 k-mesh) to 13 s (34 atoms, 54 k-points) on 16 vCPUs (AMD EPYC), summing to 31 s.", "r²SCAN relaxation (17 atoms, 5×5×5 k-mesh, 5 steps): 6 s on 16 vCPUs (AMD EPYC).", "r²SCAN single point with band energies (17 atoms, 5×5×5 k-mesh, bands at 47 k-points): 9 s on 16 vCPUs (AMD EPYC).", "r²SCAN single point with density of states (17 atoms, 4×4×4 k-mesh, 8×8×8 k-mesh for the density of states): 18 s on 4 vCPUs (AMD EPYC).", "r²SCAN+SOC single point with density of states (17 atoms, 4×4×4 k-mesh, 8×8×8 k-mesh for the density of states): 21 s on 16 vCPUs (AMD EPYC).", "Together these used 25 vCPU-minutes."]}}